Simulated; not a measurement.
{"property": "adsorption energy", "adsorbate": "SiMe3(NMe2)", "adsorbate_name": "(dimethylamino)trimethylsilane", "adsorbate_formula": "C5H15NSi", "surface": "bare α-MoO₃(010)", "series": ["Adsorption of trimethylsilyl compounds, Me3SiX, on bare α-MoO₃(010), changing the group X", "Adsorption of SiMe3(NMe2) on bare oxides, changing the oxide"], "definition": "The energy of the slab with one adsorbate, less those of the relaxed clean slab and the free adsorbate, so that a negative one means binding. It has no zero-point, thermal or spin–orbit term.", "method": "Plane-wave PAW DFT, with a dipole correction and Gaussian smearing of 0.01 eV, extrapolated to none. r²SCAN+rVV10 relaxed the slabs at a cutoff of 570 eV with a shifted 2×2 mesh. rev-vdW-DF2, RPBE-D3 and HSE06-D3 are self-consistent single points on those structures, at 510 eV. D3 is the dftd3 library's, with zero damping for RPBE and Becke–Johnson damping for HSE06. The free adsorbate is in a box, at Γ, relaxed from a conformer that the learned potential OrbMol chose. The DFT code's cutoffs are the middle of a smooth edge, and its single points have its search for lower electronic states. Its runs with the adsorbate are spin-polarised, with a free moment. This state may have a partly filled band, so it and the clean slab also had single points with a shifted 4×4 mesh. Those move its energy in r²SCAN+rVV10 only by 0.05 eV (6% of the first value), and the first mesh's values are kept.", "slab": "The slab was cut from the bulk crystal, with one double layer of octahedra, of which the lower Mo and two in three of their O are held. Its cell has 54 O and 18 Mo, and one adsorbate on one side, which is 0.77 per nm².", "search": "The learned potential PET-MAD with D3 and another learned potential proposed poses from 240 starts and 48 further moves. DFT took a few steps in 13 trials, and went on to relax 6. The search was for the whole molecule, and didn't look for its reactions, whose products may lie much lower. Starts were put in contact, so a barrier may lie between the gas and a structure here.", "known_errors": "Against 25 measured energies of small molecules on bare MgO, TiO₂ and ZnO, r²SCAN+rVV10 passed our check. It missed them by 0.12 eV on average (20% of their mean), always binding too strongly, and changes between like cases by 0.08 eV (23%). The other methods' errors in the energies were 9% in rev-vdW-DF2, 17% in RPBE-D3, 24% in HSE06-D3 and 19% in ωB97M-V. None of those adsorbates had Si, so this case counts as unchecked. In 76 adsorptions of molecules on silicon and, less often, its oxide and nitride, mostly weak ones, the mean differences from our values corrected to CCSD(T) were 8% (0.05 eV) for r²SCAN+rVV10, 10% for rev-vdW-DF2, 12% for ωB97M-V, 15% for RPBE-D3 and 17% for HSE06-D3. In 70 random cases, two searches that were at least as thorough as this one differed by over 0.05 eV in five (by up to 1.2 eV, or about 50%), and in a sixth only one of them found a minimum with the molecule whole. So a lower structure is missed in a few per cent or more. In 25 cases, 1.3 to 2 times the area moved the energy by 0.02 eV on average (1%), and 0.19 at most. In 27 cases on nine crystalline faces, a slab half as thick again moved it by 0.01 eV on average (1%) and 0.08 at most, but on rutile TiO₂(110) the thickness moved it by up to 0.3 eV (12%).", "notes": ["The face's indices are those of the setting Pbnm. The slab is one sheet, which is too thin for a step that removes Mo."], "doubts": ["Some of these results are doubtful; see the notes after them."], "adsorption_energy_eV": {"r²SCAN+rVV10": -0.74, "rev-vdW-DF2": -0.74, "RPBE-D3": -0.7, "HSE06-D3": -0.46}, "agreement": "The 4 functionals agree on the sign. They span 0.28 eV, or 38% of r²SCAN+rVV10's value.", "lower_product_from_another_start": {"about": "So in r²SCAN+rVV10 the whole adsorbate is at best metastable. The barrier to this wasn't calculated and may be high, and other products may lie lower.", "binding": "It is split into C4H12NSi (bonded to the surface's O) and CH3O (with O from the slab, with no bond to the surface). Within the adsorbate 1 Si–C bond opened. Within the slab 1 Mo–O bond opened.", "energy_from_the_same_zero_eV": {"r²SCAN+rVV10": -1.07, "rev-vdW-DF2": -0.78, "RPBE-D3": -0.52, "HSE06-D3": -1.22}}, "log10_of_the_desorption_rate_per_s": {"about": "Only an estimate, which takes the binding energy for the barrier. Its prefactor of 1e16 per second is assumed, and could be off by two or three powers of ten. Each 0.1 eV of error in the energy is about another, and r²SCAN+rVV10 mostly binds too strongly, so the true rate is probably higher, and may lie outside the range. A reaction may come first.", "150 °C": {"r²SCAN+rVV10": 7, "range_over_the_functionals": [7, 11]}, "300 °C": {"r²SCAN+rVV10": 9, "range_over_the_functionals": [9, 12]}}, "in_r²SCAN+rVV10": {"geometry": {"about": "A bond here is a distance within 0.4 Å of the sum of two covalent radii, or 0.3 Å with H.", "binding": "No atom of it is within bonding distance of the surface, and it has no ordinary hydrogen bond.", "pair_that_comes_nearest_to_a_bond_ang": {"adsorbate N to surface O": 2.81}, "height_of_its_lowest_C_over_the_outermost_O_ang": 1.9, "its_most_changed_bonds_free_and_adsorbed_ang": {"Si–N": [[1.735, 1.777]], "Si–C": [[1.877, 1.859], [1.869, 1.859], [1.869, 1.873]]}, "largest_move_in_the_slab_but_for_H_ang": {"O": 0.09}, "shortest_distance_to_its_periodic_images_ang": 6.4}, "parts_of_the_energy_eV": {"straining_the_slab": 0.06, "straining_the_adsorbate": 0.11, "between_its_periodic_images_without_the_slab": 0.0, "joining_the_two_in_those_shapes": -0.91}, "rVV10's_term_within_the_whole_eV": -0.38, "bader_charges_e": {"net_on_the_adsorbate's_atoms": 0.51}, "dipole_of_the_free_adsorbate_debye": 0.21, "shift_of_the_vacuum_level_on_adsorption_eV": -1.47, "moments_muB": {"free_adsorbate": 0.0, "clean_slab": 0.0, "slab_with_the_adsorbate": 0.0, "of_which_on_the_adsorbate_by_hirshfeld": 0.48, "largest_on_an_atom_of_the_slab": {"Mo": -0.05}}, "structure": {"about": "In Å, from the slab's nearest atom, with z along the outward normal.", "cell_ang": [[11.036, 0.0, 0.0], [0.0, 11.71, 0.0], [0.0, 0.0, 27.0]], "adsorbate": ["Si 0.51 -4.95 2.95", "C 1.81 -5.77 1.90", "H 2.83 -5.44 2.13", "H 1.77 -6.85 2.07", "H 1.63 -5.60 0.84", "C 0.96 -5.15 4.76", "H 1.00 -6.21 5.02", "H 0.23 -4.67 5.41", "H 1.94 -4.72 4.98", "C -1.19 -5.61 2.62", "H -1.93 -5.27 3.34", "H -1.15 -6.71 2.68", "H -1.54 -5.36 1.62", "C -0.68 -2.40 2.54", "N 0.51 -3.20 2.62", "C 1.73 -2.47 2.36", "H -1.57 -3.01 2.66", "H -0.73 -1.89 1.57", "H -0.67 -1.62 3.31", "H 2.60 -3.11 2.47", "H 1.82 -1.61 3.04", "H 1.72 -2.07 1.34"], "nearest_atoms_of_the_slab": ["O 0.00 0.00 0.00", "O -0.11 -3.90 -0.02", "O 3.68 -3.85 0.01", "O -0.03 -7.79 0.01", "O 3.67 -7.81 0.01", "O -3.66 -3.89 0.00", "O 3.64 -0.01 0.00", "O -0.02 -5.89 -1.88", "O 3.66 -5.89 -1.85", "O 1.82 -4.01 -2.19", "O -0.01 -1.99 -1.88", "Mo -0.03 -3.73 -1.69", "O -3.68 -7.78 0.01", "Mo -0.02 -7.64 -1.66", "Mo 3.66 -3.73 -1.66", "O 3.66 -1.99 -1.90", "Mo 3.66 -7.64 -1.65", "O 1.82 -7.91 -2.19", "O -3.68 0.00 0.01"]}}, "orbital_levels_from_the_vacuum_eV": {"about": "A thin slab's edges differ from a thick crystal's, and may be those of either face. An empty level within 1.2 eV of the vacuum is left out.", "r²SCAN+rVV10": {"clean_slab_over_the_whole_zone": {"highest_filled": -8.9, "lowest_empty": -6.58}, "free_adsorbate": {"highest_filled": -4.97}, "clean_slab_on_the_mesh": {"highest_filled": -9.01, "lowest_empty": -6.4}, "with_the_adsorbate_on_the_mesh": {"highest_filled": -5.1, "lowest_empty": -5.06, "shares_of_those_on_the_adsorbate": [0.49, 0.48]}}, "HSE06": {"clean_slab_over_the_whole_zone": {"highest_filled": -9.62, "lowest_empty": -6.35}, "free_adsorbate": {"highest_filled": -5.67}, "clean_slab_on_the_mesh": {"highest_filled": -9.74, "lowest_empty": -6.15}, "with_the_adsorbate_on_the_mesh": {"highest_filled": -5.23, "lowest_empty": -5.13, "shares_of_those_on_the_adsorbate": [0.57, 0.4]}}}, "notes_on_the_results": {"doubts": ["With the adsorbate the slab has little or no gap in r²SCAN+rVV10, so the energy may depend more than usual on the cell, the mesh and the functional."]}, "runs_below": "They are those on the slab with its adsorbate, and any that ran out of memory. The references' had like inputs, and are left out with their warnings. The first steps were stopped after six on purpose, which the DFT code can call a failure.", "run_times": ["relaxations with a learned potential, and not DFT (94 atoms): 34 s on one shared H100.", "search for poses with the learned potential PET-MAD-S 1.6.0 and D3 (94 atoms): 991 s on 16 vCPUs (Intel Xeon).", "r²SCAN+rVV10 first steps from several poses in the DFT code, 4 runs (94 atoms): 415 to 1,277 s each on 8 vCPUs (AMD EPYC, Intel Xeon).", "r²SCAN+rVV10 relaxation, 9 runs (94 atoms): 151 to 1,922 s each on 8 vCPUs (AMD EPYC, Intel Xeon).", "r²SCAN+rVV10 single point, 5 runs (94 atoms): 1,461 to 2,324 s each on 8 vCPUs (Intel Xeon).", "run in the DFT code that needed more memory: 1,077 s on 8 vCPUs (Intel Xeon).", "r²SCAN+rVV10 single point (94 atoms): 348 s on 16 vCPUs (AMD EPYC).", "rev-vdW-DF2 and RPBE single points, 2 runs (94 atoms): 558 to 1,348 s each on 8 vCPUs (AMD EPYC, Intel Xeon).", "run in the DFT code that needed more memory, 3 runs: 1,514 to 2,828 s each on 16 vCPUs (AMD EPYC, Intel Xeon).", "HSE06 single point, 2 runs (94 atoms): 1,059 to 1,642 s each on 32 vCPUs (AMD EPYC, Intel Xeon).", "ωB97M-V single point (94 atoms): 3,484 s on 32 vCPUs (AMD EPYC).", "r²SCAN+rVV10 single point (94 atoms): 240 s on 32 vCPUs (AMD EPYC)."]}